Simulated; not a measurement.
{"formula": "MgZnSi2O6", "space_group": "Pbca", "property": "band gap", "method": {"name": "HSE06, without phonons or spin–orbit coupling, but for the values that name the coupling", "program": "dft", "known_error": "In our tests on crystals other than halides to which it gave 4 to 6 eV, HSE06 missed 14 measured band gaps by 0.4 eV on average, nearly always too narrow, and 28 edges of absorption by as much, either way."}, "structure": {"cell": {"a": 5.269, "b": 18.148, "c": 9.032}, "sites": [["Mg", "8c", 0.1024, 0.1247, 0.1504], ["Zn", "8c", 0.1054, 0.1251, 0.4933], ["Si", "8c", 0.0797, 0.7251, 0.6624], ["Si", "8c", 0.2221, 0.027, 0.8347], ["O", "8c", 0.0755, 0.6856, 0.1673], ["O", "8c", 0.0907, 0.6879, 0.5007], ["O", "8c", 0.0679, 0.5523, 0.7097], ["O", "8c", 0.1598, 0.1948, 0.7412], ["O", "8c", 0.2021, 0.5677, 0.9868], ["O", "8c", 0.2206, 0.5628, 0.3356]], "relaxed_in": "r²SCAN", "starting_structure": "a calculated one from the Open Quantum Materials Database"}, "values": {"band_gap_eV": 5.94, "gap_type": "direct", "valence_top_at": "Γ", "conduction_bottom_at": "Γ", "least_direct_gap_eV": 5.94, "band_gap_with_spin_orbit_eV": 5.94}, "ground_state": {"method": "r²SCAN", "program": "dft", "energy_above_hull_meV_per_atom": 6, "band_gap_eV": 4.67, "magnetic_order": "none"}, "notes_on_the_results": {"notes": ["Spin–orbit coupling doesn't change the gap in r²SCAN on this structure, and so is taken not to change HSE06's."]}, "run_times": {"this_property": ["HSE06 single point with band energies (80 atoms, 6 k-points, bands at 6 k-points): 82 s on 32 vCPUs (Intel Xeon).", "r²SCAN+SOC single point with band energies (80 atoms, 12 k-points, with a search for the band edges over many further k-points): 1.7 min on 16 vCPUs (Intel Xeon).", "Together these used 71 vCPU-minutes.", "Of these, the runs added for a study of the band edges with spin–orbit coupling (methods run: r²SCAN+SOC) used 27 vCPU-minutes.", "A calculation may also rest on runs that weren't added for it."]}}